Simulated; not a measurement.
{"formula": "Ba4ZrN4", "space_group": "P-1", "property": "spin–orbit splittings at the band edges", "method": {"name": "r²SCAN with spin–orbit coupling", "program": "dft", "known_error": "In our tests on 11 semiconductors with no atom heavier than tellurium, r²SCAN's split-off energies were typically 5% under the measured ones (in Carrier and Wei, arXiv:cond-mat/0403409), while its gaps are usually too narrow, and its spin splittings have had only one test against measurement (Sakano et al., arXiv:1205.3005)."}, "notes": ["The bands, and so the gap, were made self-consistent with spin–orbit coupling, with no atom moved.", "The crystal has an inversion, which with time reversal keeps every level twofold, so no band's spins are split.", "Coordinates of k are in the reciprocal axes of the conventional cell.", "The remaining notes are on the crystal's structure and ground state.", "The gap in r²SCAN is typically 20 to 30% too narrow, by our tests."], "structure": {"cell": {"a": 6.857, "b": 6.87, "c": 9.99, "alpha": 71.71, "beta": 78.7, "gamma": 65.79}, "sites": [["Ba", "2i", 0.2152, 0.4766, 0.118], ["Ba", "2i", 0.2367, 0.9204, 0.3378], ["Ba", "2i", 0.2453, 0.2618, 0.5351], ["Ba", "2i", 0.2824, 0.008, 0.9368], ["Zr", "2i", 0.2801, 0.6578, 0.7419], ["N", "2i", 0.0366, 0.8265, 0.8725], ["N", "2i", 0.1114, 0.6786, 0.5785], ["N", "2i", 0.4486, 0.3462, 0.8746], ["N", "2i", 0.487, 0.832, 0.6858]], "relaxed_in": "r²SCAN", "starting_structure": "a calculated one from the Materials Project"}, "values": {"r²SCAN_gap_without_the_coupling_eV": 1.3, "r²SCAN_gap_with_the_coupling_eV": 1.3, "valence_top_at": "zone-boundary point k = (0.5, 0.5, 0)", "conduction_bottom_at": "zone-boundary point k = (0.5, 0.5, 0)", "valence_spin_splitting_meV": 0, "valence_spin_splitting_coefficient_α_eV_Å": 0, "conduction_spin_splitting_meV": 0, "conduction_spin_splitting_coefficient_α_eV_Å": 0}, "ground_state": {"method": "r²SCAN", "program": "dft", "energy_above_hull_meV_per_atom": 20, "magnetic_order": "none"}, "notes_on_the_results": {"notes": ["Without the coupling, neither edge is a threefold level that lies clear of the other bands, so no split-off energy is given."]}, "run_times": {"this_property": ["r²SCAN+SOC single point with band energies (18 atoms, 24 k-points, with a search for the band edges over many further k-points): 20 s on 16 vCPUs (AMD EPYC)."]}}